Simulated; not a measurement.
{"formula": "SrGa2O4", "space_group": "P2_1", "property": "band gap", "method": {"name": "HSE06, without phonons or spin–orbit coupling, but for the values that name the coupling", "program": "dft"}, "caution": "The crystal's structure or ground state is in some doubt; see the notes after the results.", "structure": {"cell": {"a": 5.316, "b": 8.984, "c": 8.496, "beta": 93.77}, "sites": [["Sr", "2a", 0.1964, 0, 0.0361], ["Sr", "2a", 0.2459, 0.008, 0.49], ["Ga", "2a", 0.1927, 0.6756, 0.3242], ["Ga", "2a", 0.2239, 0.6726, 0.7159], ["Ga", "2a", 0.2694, 0.3449, 0.2024], ["Ga", "2a", 0.2942, 0.333, 0.8094], ["O", "2a", 0.0627, 0.7931, 0.852], ["O", "2a", 0.0894, 0.4841, 0.7298], ["O", "2a", 0.0961, 0.7361, 0.5201], ["O", "2a", 0.1165, 0.1568, 0.7898], ["O", "2a", 0.3419, 0.4925, 0.3469], ["O", "2a", 0.3694, 0.4075, 0.0103], ["O", "2a", 0.3944, 0.8293, 0.2699], ["O", "2a", 0.4293, 0.1685, 0.2643]], "relaxed_in": "r²SCAN", "starting_structure": "a guess, made by putting other elements into another crystal's structure, and relaxing or resizing it with learned potentials"}, "values": {"band_gap_eV": 4.81, "gap_type": "direct", "valence_top_at": "Γ", "conduction_bottom_at": "Γ", "least_direct_gap_eV": 4.81, "band_gap_with_spin_orbit_eV": 4.81}, "measured": ["Measured on SrGa2O4 (phase not stated): optical gap 4.7 eV (optical absorption)."], "ground_state": {"method": "r²SCAN", "program": "dft", "energy_above_hull_meV_per_atom": 7, "band_gap_eV": 3.72, "magnetic_order": "none"}, "notes_on_the_results": {"notes": ["Spin–orbit coupling doesn't change the gap in r²SCAN on this structure, and so is taken not to change HSE06's.", "The remaining notes are on the crystal's structure and ground state.", "The crystal lies 7 meV per atom above another structure of this formula, one from the Materials Project in space group P2_1/c."], "on_the_method": {"known_error": "In our tests on crystals other than halides to which it gave 4 to 6 eV, HSE06 missed 14 measured band gaps by 0.4 eV on average, nearly always too narrow, and 28 edges of absorption by as much, either way."}}, "run_times": {"this_property": ["HSE06 single point with band energies (28 atoms, 16 k-points, bands at 4 k-points): 59 s on 16 vCPUs (AMD EPYC).", "r²SCAN+SOC single point with band energies (28 atoms, 24 k-points, with a search for the band edges over many further k-points): 2.4 min on 16 vCPUs (AMD EPYC).", "Together these used 53 vCPU-minutes.", "Of these, the runs added for a study of the band edges with spin–orbit coupling (methods run: r²SCAN+SOC) used 38 vCPU-minutes.", "A calculation may also rest on runs that weren't added for it."]}}